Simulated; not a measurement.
{"formula": "TeSe3O", "space_group": "P1", "property": "point defect", "of": {"defect": "N on O's site", "site": ["O", "1a", 0.3326, 0.8015, 0.0154]}, "method": {"name": "r²SCAN+rVV10 supercell at one k-point, searched from several starting structures in PBEsol, corrected for its size, and set against HSE06's band edges", "program": "VASP 6.6.1, with our DFT code for the band edges and the permittivity, and pydefect 0.10.1 for the correction", "known_error": "Twenty-four acceptors' levels were 0.26 eV from measured ones on average, and mostly too deep, and localised holes were up to 0.8 eV too deep; formation energies were 0.5 eV off for Schottky and Frenkel pairs, nearly all in halides, and a like calculation of neutral oxygen vacancies was 0.8 eV off."}, "notes": ["Charges from +1 to −1 were calculated, in a supercell of 50 atoms whose images lie 11.1 Å apart. There, at one mean-value k-point, away from Γ, VASP relaxed eleven defect structures with PBEsol, and then, with r²SCAN+rVV10, the best at each charge that the defect held. A relaxation stops, often at its first step in the second functional, once it is predicted to gain under 4 meV more in the first or 8 meV in the second, and that gain is counted. One that runs out of steps may have up to 50 meV left. The size correction (after Kumagai and Oba) uses a static permittivity of 11 to 33 by axis. Of two sites it is on the one that is lowest at a charge of −1, by 0.20 eV in PBEsol. Its other charges were started only there, and on another site its levels may differ.", "Only the nearest neighbours are listed, so longer bonds may be left out.", "The remaining notes are on the crystal's structure and ground state.", "The gap in r²SCAN+rVV10 is typically 20 to 30% too narrow, by our tests.", "With spin–orbit coupling a gap in r²SCAN+rVV10 is usually too narrow, so it needn't be nearer the real one than the gap without."], "caution": "Some of these results are doubtful; see the notes after them.", "structure": {"cell": {"a": 4.292, "b": 6.213, "c": 9.954, "alpha": 101.27, "beta": 98.02, "gamma": 95.71}, "sites": [["Te", "1a", 0, 0, 0], ["Te", "1a", 0.3267, 0.5529, 0.8576], ["Se", "1a", 0.1193, 0.5622, 0.3597], ["Se", "1a", 0.2708, 0.9002, 0.7171], ["Se", "1a", 0.2645, 0.2219, 0.4055], ["Se", "1a", 0.4219, 0.3339, 0.0748], ["Se", "1a", 0.8498, 0.7148, 0.5411], ["Se", "1a", 0.8767, 0.9728, 0.251], ["O", "1a", 0.3326, 0.8015, 0.0154], ["O", "1a", 0.7718, 0.6078, 0.887]], "relaxed_in": "r²SCAN+rVV10", "starting_structure": "a calculated one from the Alexandria database"}, "values": {"host_band_gap_eV": 1.84, "stable_charges": [0, -1], "further_charges_may_be_stable": true, "transition_levels": [{"charges": "0/-1", "above_valence_band_eV": 0.27, "below_conduction_band_eV": 1.57, "kind": "hole localised at the defect"}], "formation_energy_with_fermi_level_at_valence_band_top_eV": {"+1": 3.36, "0": 2.84, "-1": 3.12}, "formation_energy_with_fermi_level_in_mid_gap_eV": 2.2, "growth_for_these_energies": {"favours_the_defect": "most", "chemical_potentials_from_elements_at_0_K_eV": {"N": -1.03, "O": -1.66}, "in_equilibrium_with": ["the phases into which the crystal would decompose, in its place", "N₂ gas at 1000 K and 1 bar", "elemental Se", "solid TeO₂ from the Materials Project", "solid TeSe₂ from the Materials Project"]}, "unpaired_electrons": {"0": 1, "-1": 0}, "capture_of_a_carrier": {"charge_before": 0, "captures": "electron", "zero_phonon_line_eV": 1.57, "relaxation_energy_eV": 0.53, "mean_phonon_energy_meV": 16, "huang_rhys_factor": 33.5, "classical_barrier_to_nonradiative_capture_eV": 0.51, "emission_peak_if_radiative_eV": 1.04, "emission_width_at_300_K_eV": 0.39}}, "ground_state": {"method": "r²SCAN+rVV10", "program": "our DFT code", "energy_above_hull_meV_per_atom": 111, "magnetic_order": "none"}, "notes_on_the_results": {"notes": ["Aligned by the mean electrostatic potential, HSE06's valence-band top lies 0.25 eV below r²SCAN+rVV10's, and its conduction-band bottom 0.23 eV above r²SCAN+rVV10's, whose gap is 1.36 eV with the supercell's settings. These values leave out spin–orbit coupling, which narrows the ground state's gap by 0.12 eV. Unless it is said below, a deep level stays put while those edges move, so its depth changes by that edge's shift.", "At the level (0/−1) the hole is localised on a bonded pair of Se that were 2.34 Å apart. Its energy is taken from the orbital that it empties, in the distorted cell with that orbital filled, since r²SCAN would spread it out, and moves with the valence-band top from r²SCAN to HSE06. It isn't known whether the defect can turn positive, since no starting structure put a second hole into the first one's distortion.", "At a charge of −1, it has 2 Te at 1.98 Å, where O had 2 Te at 1.98 Å. At a charge of 0 the defect has the localised hole. It is shared by two Se that were already bonded, and hold 37% and 26% of its orbital. Their bond shortens from 2.34 to 2.28 Å. The first Se's bond to Te, of 2.85 Å, lengthens by 0.83 Å. A bond breaks between one Se and one Te, which part from 2.85 to 3.68 Å.", "At a charge of +1 it or the atoms near it can rearrange, but the best such structure that was found misses being stable by 0.51 eV where it comes nearest: it has 1 O at 1.34 Å, where O had 2 Te at 1.98 Å (of which 2 Te are now 2.18 to 2.28 Å away), and lies 1.8 Å off the site.", "These energies put the crystal 111 meV per atom above its competing phases of other formulas, so it is taken as level with them, which narrows the chemical potentials' range or fixes them.", "At a charge of 0 the defect can capture an electron from the conduction-band bottom, which frees 1.57 eV. The atoms then move, by 8.4 amu^½ Å in mass-weighted distance, and give 0.53 eV to phonons, so the emission peaks at 1.04 eV. Of that relaxation, 0.12 eV is the correction for the cell's size, mostly for the ions' polarisation beyond it. The motion and its forces are only those within the cell. By the forces that set off that motion, the phonons' mean energy is 16 meV, and so the Huang–Rhys factor is 34. That makes the band 0.21 eV wide at half its height in the cold, and 0.39 eV at 300 K. The two states' parabolas cross 0.51 eV up, which is the classical barrier to capture without light. Any error in HSE06's gap passes into these energies. Stiff modes rule the phonons' mean energy, so the Huang–Rhys factor is a lower bound. The electron is taken from its band's edge, though by this method it first traps itself in this crystal, by 0.30 eV, which would lower the zero-phonon line by as much. In our tests in GaN, this method's emission peaks were 0.15 to 0.9 eV too low.", "N₂ and O₂ are taken as no richer than at 1000 K and 1 bar, and all else is at 0 K. No growth is in equilibrium with so unstable a crystal. Its own atoms' chemical potentials are on average 0.11 eV higher than those that are used, and one element's may be many times that, which would shift the formation energies, but not the levels."]}, "run_times": {"this_property": ["Our DFT code, r²SCAN single point, 2 runs (10 atoms): 13 s (40 k-points) and 36 s (162 k-points) on 4 vCPUs (Intel Xeon 6975P-C).", "Our DFT code, r²SCAN single point with band energies, 2 runs (10 atoms, 40 k-points): 20 s (bands at 97 k-points) and 48 s (bands at 155 k-points) on 4 vCPUs.", "Our DFT code, r²SCAN single point with band energies (10 atoms, 40 k-points, bands at 45 k-points): 3 s on one H100 GPU.", "Our DFT code, r²SCAN single point with band energies (10 atoms, 84 k-points, bands at 4 k-points): 9 s on 16 vCPUs (AMD EPYC).", "Our DFT code, HSE06 single point with band energies (10 atoms, 84 k-points, bands at 9 k-points): 4.6 min on 32 vCPUs (AMD EPYC).", "Our DFT code, r²SCAN DFPT Γ-point phonons, permittivity and Born charges with their ground state (10 atoms, 80 k-points, further k-points of its own for the field's response): 97 s on 16 vCPUs (AMD EPYC).", "pydefect, finite-size charge corrections, 13 runs: 2 s each on 4 vCPUs, summing to 26 s.", "Its runs, timed or not, include those on the perfect crystal, and any on an element, but not those behind its hull of competing phases."]}}